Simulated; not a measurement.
{"formula": "NH4Ga(NH3)F4", "space_group": "C2/m", "property": "Seebeck coefficient against doping and temperature", "of": {"carriers": "electrons"}, "method": {"name": "Boltzmann equation at a constant relaxation time, on r²SCAN's bands with spin–orbit coupling and without rVV10", "program": "The DFT code and BoltzTraP2 26.3.1", "known_error": "In our only tests with gaps over 1 eV in r²SCAN, on three oxides and TiCoSb, whose gaps reach 2.2 eV, it fell short of all 14 measured coefficients, typically by a third."}, "notes": ["BoltzTraP2 interpolated the bands from 254 k-points that symmetry leaves distinct, and misses further points near the edges by about 1 meV.", "Each mass is that of one parabolic band with as many electrons and the same conductivity or Seebeck coefficient.", "The values without an axis are for grains of all orientations side by side. In so low a symmetry the axes are the conductivity's principal ones, which are found anew at each doping and temperature.", "While one sign of carrier conducts, the coefficient depends on how the relaxation time changes with energy, and not on its length. The second set of values has scattering in proportion to the density of states, which in doped crystals missed measurements by more, nearly always falling short, and sometimes had the wrong sign.", "The highest power factor is sought among the dopings of 10¹⁷ to 10²¹ per cm³ that give the coefficient the carriers' own sign, and leave the Fermi level within 0.5 eV of the gap.", "Doping only moves the Fermi level in the static crystal's bands, which is crude at 10²¹ per cm³. Phonon drag and polarons are left out, and whether the crystal can be so doped or so heated isn't calculated.", "The remaining notes are on the crystal's structure and ground state.", "The gap in r²SCAN+rVV10 is typically 20 to 30% too narrow, by our tests."], "caution": "Some of these results are doubtful; see the notes after them.", "structure": {"cell": {"a": 10.139, "b": 6.488, "c": 7.386, "beta": 115.85}, "sites": [["Ga", "2a", 0, 0, 0], ["Ga", "2c", 0, 0, 0.5], ["N", "4i", 0.2115, 0, 0.0472], ["N", "4i", 0.376, 0, 0.6507], ["H", "4i", 0.2214, 0, 0.916], ["H", "4i", 0.4045, 0, 0.5351], ["H", "4i", 0.4636, 0, 0.7898], ["H", "8j", 0.1868, 0.3731, 0.3589], ["H", "8j", 0.2353, 0.3741, 0.8701], ["F", "4g", 0, 0.2862, 0], ["F", "4i", 0.0777, 0, 0.3018], ["F", "8j", 0.1355, 0.2061, 0.6455]], "relaxed_in": "r²SCAN+rVV10", "starting_structure": "a calculated one from the Materials Project"}, "values": {"net_doping_per_cm3": [1e+18, 1e+19, 1e+20, 1e+21], "seebeck_coefficient_microvolt_per_K": {"300 K": [-407, -216, -70, null], "600 K": [-497, -302, -126, null], "900 K": [-550, -354, -169, null]}, "seebeck_coefficient_with_scattering_by_density_of_states_microvolt_per_K": {"300 K": [-358, -174, -46, null], "600 K": [-449, -255, -91, null], "900 K": [-502, -306, -127, null]}, "seebeck_coefficient_by_axis_microvolt_per_K": {"best conducting": {"300 K": [-407, -216, -70, null], "600 K": [-497, -301, -126, null], "900 K": [-550, -353, -169, null]}, "second": {"300 K": [-407, -216, -70, null], "600 K": [-497, -302, -127, null], "900 K": [-551, -354, -169, null]}, "third": {"300 K": [-407, -216, -70, null], "600 K": [-497, -302, -126, null], "900 K": [-550, -354, -169, null]}}, "conductivity_over_relaxation_time_1e18_per_ohm_m_s": {"300 K": [0.054, 0.54, 5.3, null], "600 K": [0.053, 0.53, 5.2, null], "900 K": [0.052, 0.52, 5.1, null]}, "conductivity_over_relaxation_time_by_axis_1e18_per_ohm_m_s": {"best conducting": {"300 K": [0.057, 0.57, 5.5, null], "600 K": [0.055, 0.55, 5.4, null], "900 K": [0.054, 0.54, 5.3, null]}, "second": {"300 K": [0.053, 0.53, 5.2, null], "600 K": [0.052, 0.52, 5.1, null], "900 K": [0.051, 0.51, 5.0, null]}, "third": {"300 K": [0.053, 0.53, 5.1, null], "600 K": [0.052, 0.52, 5.1, null], "900 K": [0.051, 0.51, 5.0, null]}}, "fermi_level_above_the_conduction_band_bottom_eV": {"300 K": [-0.06, 0.01, 0.15, null], "600 K": [-0.17, -0.04, 0.13, null], "900 K": [-0.3, -0.12, 0.11, null]}, "conductivity_mass_in_electron_masses": {"300 K": [0.52, 0.52, 0.54, null], "600 K": [0.53, 0.53, 0.54, null], "900 K": [0.54, 0.54, 0.55, null]}, "seebeck_mass_in_electron_masses": {"300 K": [0.51, 0.51, 0.52, null], "600 K": [0.51, 0.52, 0.52, null], "900 K": [0.52, 0.52, 0.52, null]}, "highest_power_factor_over_relaxation_time_1e10_W_per_m_K2_s": {"300 K": 3.0, "600 K": 8.3, "900 K": 15}, "doping_at_that_power_factor_per_cm3": {"300 K": 3e+19, "600 K": 9e+19, "900 K": 2e+20}, "seebeck_coefficient_at_that_power_factor_microvolt_per_K": {"300 K": -130, "600 K": -131, "900 K": -135}, "gap_of_these_bands_eV": 6.07}, "ground_state": {"method": "r²SCAN+rVV10", "program": "dft", "energy_above_hull_meV_per_atom": 5, "magnetic_order": "none"}, "notes_on_the_results": {"notes": ["The bands have a gap of 6.07 eV, against a gap of 6.07 eV without spin–orbit coupling.", "Within 0.3 eV of their bottom, the conduction bands have minima at Γ (one valley).", "A null Seebeck coefficient at one doping is where the Fermi level would lie over 0.5 eV beyond the gap, which wasn't calculated."]}, "run_times": {"this_property": ["r²SCAN single point (28 atoms, 45 k-points): 9 s on 4 vCPUs (AMD EPYC).", "r²SCAN single point (28 atoms, 180 k-points): 9 s on 16 vCPUs (AMD EPYC).", "r²SCAN single point with band energies, 2 runs (28 atoms, 45 k-points): 6 s (bands at 27 k-points) and 9 s (bands at 106 k-points) on 16 vCPUs (AMD EPYC).", "r²SCAN single point with band energies (28 atoms, 45 k-points, bands at 15 k-points): 12 s on 4 vCPUs (AMD EPYC).", "r²SCAN+SOC single point with band energies, 3 runs (28 atoms, 45 k-points): from 13 s (bands at 26 k-points) to 45 s (bands at 213 k-points) on 16 vCPUs (AMD EPYC), summing to 75 s.", "BoltzTraP2, band interpolation and Boltzmann transport (28 atoms, 11 bands, 254 irreducible k-points): 6 s on 4 vCPUs (Intel Xeon).", "BoltzTraP2, band interpolation and search for valleys (28 atoms, 11 bands, 254 irreducible k-points): 3 s on 4 vCPUs (Intel Xeon).", "Together these used 28 vCPU-minutes."]}}